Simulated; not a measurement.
{"property": "core-level binding energies and their shifts (XPS)", "surface": "bare α-Al₂O₃(0001)", "species": "MoF6 (molybdenum hexafluoride), after a reaction on the surface. It is split into F4Mo (bonded to the surface's Al and O) and 2 × F (bonded to the surface's Al). Within the adsorbate 2 Mo–F bonds opened. Within the slab 1 Al–O bond opened.", "structure_from": "r²SCAN+rVV10 in our DFT code relaxed it, after a search with a learned potential. That search was for the whole adsorbate and met this product on the way, so other products may lie lower, and the barrier to it wasn't calculated. In that functional it lies at -4.06 eV from the clean slab and the free adsorbate.", "series": ["Core levels of the products of the adsorption of compounds of Mo on bare α-Al₂O₃(0001), changing the ligands", "Core levels of the products of the adsorption of the compounds MF6 on bare α-Al₂O₃(0001), changing the central atom M", "Core levels of the products of the adsorption of MoF6 on bare oxides, changing the oxide", "Core levels of the products of the adsorption of MoF6 on α-Al₂O₃(0001), changing how the surface is ended"], "slab": "The slab was cut from the bulk crystal, with 4 Al–O₃–Al layers, of which the lowest is held. Its back is bare and relaxed. Here its cell has 56 Al, 84 O, Mo and 6 F in all, on 1.37 nm², which makes 0.73 of the added species per nm².", "definition": "A binding energy is the energy that takes one electron out of that atom's core shell, with the other electrons relaxed and the nuclei held, as in the main line of an X-ray photoelectron spectrum (XPS). It counts from the clean face's vacuum level, with the substrate's own lines held where they are on the clean face, as spectra are aligned in practice. A measured spectrum counts from the sample's Fermi level, and so lies several eV lower, so it's the distances between the lines here, the substrate's included, that compare with one. A shift is this line less the other, so that a positive one is a higher binding energy. Its initial-state part is the change in the depth of the shell's Kohn–Sham level without a hole, and its final-state part is the rest, which is negative where the hole is better screened. Satellites, multiplets and vibrations are left out.", "method": "Plane-wave PAW DFT in VASP 6.6.1, in r²SCAN, HSE06 and PBEsol, all on that one structure, with a cutoff of 450 eV, real-space projectors, Gaussian smearing of 0.05 eV, the Γ point, and the Coulomb kernel cut off across the vacuum. The PAW files are Al_GW, O, Mo_sv and F. Each energy is the difference of two self-consistent total energies, with and without the hole (ΔSCF). The hole is spherical and has no spin, and the rest of the core is frozen. The runs have no spin. The electron leaves the slab. Our own classical correction turns the thin slab, with a hole in every cell, into a thick solid with one hole. It treats the hole as a charge in a layered dielectric (after Komsa and Pasquarello, Phys. Rev. Lett. 110, 095505, 2013), whose permittivity is the slab's own answer to a field in r²SCAN. With a hole the bands' fillings are held, with few or no empty bands, so VASP's warnings of too few bands and of their order are expected. The energy is minimised until a step gains under 3 meV, or for at most 16 steps (twice, if those still gain over 30), in PBEsol from the ground state's orbitals, and then in each other functional from the last one's. That aims at the state which grows out of the ground state, though where the hole pulls an empty level down, electrons can drift into it. Charges are Bader's, from critic2, and count the hole's own. They're only a rough guide to a shift, since a hole makes its atom's basin swell, and the border between two atoms of one element moves easily. So a species' gain of Bader electrons overstates what the hole draws from the slab, most of all where its atom is bonded to the surface. A bond here is a distance within about 0.4 Å of the sum of two covalent radii.", "scale": "", "known_errors": "Our lab check was on OH, water and small molecules on oxides, half of them on TiO₂. r²SCAN missed 14 measured shifts between two lines of one element in one sample by 0.30 eV on average, or 11% of their mean size (HSE06 by 0.31 eV and PBEsol by 0.29 eV), and by 1.1 at most, and had the right sign in 14 of the 14 of 0.2 eV or more. It missed 4 distances between lines of unlike elements by 0.34 eV on average, or 0.16% (HSE06 by 0.26 eV and PBEsol by 0.53 eV), and by 0.5 at most. That met our own marks. It had no case like this one, with such a species on this sort of substrate, so these values' errors may be larger. A transition metal's own line in a compound is less sure: r²SCAN missed 6 measured shifts of Ti, Cr, Fe and Co between gases by 0.45 eV on average, or 18% (HSE06 by 0.30 eV). The scale of Mo and Al is set in a metallic crystal, and carries over to other materials less well. On such scales r²SCAN's binding energies of gases were off from measurements by -0.1 to +0.1 eV for Sn, -1.2 to -0.3 eV for Ti, -1.1 to -0.3 eV for Cr, +0.3 to +0.4 eV for Fe and +0.2 to +0.9 eV for Co (at most 0.3%), and no other element was tested. A distance between such a line and another element's has that error too, and shifts between like compounds should be surer. On the molecules by which we chose the PAW files, r²SCAN's shifts differed on average from those of all-electron PySCF, whose whole core relaxes, by 0.17 eV for Mo (3%; 4 molecules; 0.04 eV in the final-state part alone), 0.03 eV for F (3%; 8 molecules; 0.01 eV in the final-state part alone), 0.03 eV for O (2%; 8 molecules; 0.05 eV in the final-state part alone) and 0.15 eV for Al (6%; 6 molecules; 0.09 eV in the final-state part alone). In tests on a few insulators and semiconductors, a line moved by 0.03 eV on average and 0.16 at most with the holes twice as far apart, at the same coverage (21 holes, in PBEsol); by 0.03 eV on average and 0.10 at most with a thicker slab (9 holes, in PBEsol); by 0.01 eV on average and 0.08 at most with a finer k-mesh (15 holes, in PBEsol); by 0.03 eV on average and 0.13 at most with a cutoff of 600 eV and exact projectors (9 holes, in r²SCAN). Between our thin slabs of one compound, the distance of the substrate's own lines from each other varies by up to about 0.4 eV (0.7 in SrTiO₃). No shift of a surface species from a free molecule was checked against measurements, and such a one also has the error of the face's vacuum level. The lines are for this coverage, and include the field of the species in the other cells. In three PBEsol tests outside metals, a quarter of the coverage moved a line by 0.14 to 0.37 eV, or 14 to 27% of the species' change to the vacuum level. A line also depends on its structure: bonds 0.02 Å shorter moved one molecule's Hf 4f by 0.22 eV.", "substrate": {"about": "Its own lines are of a hole on one atom near the clean slab's middle, which is only 3 Å under its outermost atoms, moved by their initial-state shifts to the mean of that element's atoms there.", "binding_energy_eV": {"Al 2p3/2": {"r²SCAN": 78.69, "HSE06": 78.57, "PBEsol": 78.47}, "O 1s": {"r²SCAN": 535.34, "HSE06": 535.24, "PBEsol": 535.46}}, "electronic_permittivity_in_the_slab's_middle_in_r²SCAN": 3.2, "change_of_the_vacuum_level_from_the_clean_face's_in_r²SCAN_eV": 1.31}, "lines": [{"line": "Mo 3d5/2", "atom": "Mo1", "which_is": "Mo in F4Mo, bonded to 4 F, and to 3 O of the surface", "atoms_like_it_with_itself": 1, "bond_lengths_ang": {"F": [1.82, 1.83, 1.84, 2.18], "surface O": [1.83, 2.08, 2.14]}, "height_over_the_clean_face's_outermost_heavy_atom_ang": 1.5, "rerun": "So r²SCAN and HSE06 were run again from r²SCAN's own ground state, which stops sooner, with less of that transfer, and those are the values here. Where a transfer is real, the first value may be the better one. PBEsol's correction for the images takes the new dipole too. At first r²SCAN gave 239.00 eV.", "doubt": "Its energy was slow to settle, probably as electrons drifted into a level that the hole pulls down. So every functional's value may include some or all of that transfer, and a measured line may be split, or lie higher. The functionals differ by over 1 eV, which is far more than usual.", "binding_energy_eV": {"r²SCAN": 239.28, "HSE06": 240.41, "PBEsol": 238.6}, "shifts": [{"from": "free MoF6's Mo bonded to 6 F", "eV": {"r²SCAN": -4.39, "HSE06": -4.42, "PBEsol": -4.31}, "initial-state_part_in_r²SCAN_eV": -1.77, "final-state_part_in_r²SCAN_eV": -2.62}], "in_r²SCAN": {"bader_charge_without_and_with_the_hole_e": [2.98, 2.62], "species'_gain_of_bader_electrons_with_the_hole": 0.89, "correction_for_the_hole's_images_already_included_eV": 2.17}}, {"line": "F 1s", "atom": "F2", "which_is": "F in F4Mo, bonded to Mo, and to Al of the surface", "atoms_like_it_with_itself": 1, "bond_lengths_ang": {"Mo": [2.18], "surface Al": [1.73]}, "height_over_the_clean_face's_outermost_heavy_atom_ang": 1.9, "binding_energy_eV": {"r²SCAN": 691.08, "HSE06": 691.08, "PBEsol": 691.04}, "shifts": [{"from": "free MoF6's F bonded to Mo", "eV": {"r²SCAN": -2.06, "HSE06": -2.13, "PBEsol": -2.06}, "initial-state_part_in_r²SCAN_eV": -1.68, "final-state_part_in_r²SCAN_eV": -0.38}], "in_r²SCAN": {"bader_charge_without_and_with_the_hole_e": [-0.77, -0.02], "species'_gain_of_bader_electrons_with_the_hole": 0.27, "correction_for_the_hole's_images_already_included_eV": 2.34}}, {"line": "F 1s", "atom": "F3", "which_is": "F, bonded to Al of the surface", "atoms_like_it_with_itself": 1, "bond_lengths_ang": {"surface Al": [1.66]}, "height_over_the_clean_face's_outermost_heavy_atom_ang": 2.2, "binding_energy_eV": {"r²SCAN": 688.9, "HSE06": 688.79, "PBEsol": 688.94}, "shifts": [{"from": "free MoF6's F bonded to Mo", "eV": {"r²SCAN": -4.25, "HSE06": -4.42, "PBEsol": -4.15}, "initial-state_part_in_r²SCAN_eV": -4.52, "final-state_part_in_r²SCAN_eV": 0.27}], "in_r²SCAN": {"bader_charge_without_and_with_the_hole_e": [-0.84, 0.01], "species'_gain_of_bader_electrons_with_the_hole": 0.19, "correction_for_the_hole's_images_already_included_eV": 2.42}}, {"line": "F 1s", "atom": "F4", "which_is": "F, bonded to Al of the surface", "atoms_like_it_with_itself": 1, "bond_lengths_ang": {"surface Al": [1.64]}, "height_over_the_clean_face's_outermost_heavy_atom_ang": 2.3, "binding_energy_eV": {"r²SCAN": 689.44, "HSE06": 689.34, "PBEsol": 689.46}, "shifts": [{"from": "free MoF6's F bonded to Mo", "eV": {"r²SCAN": -3.7, "HSE06": -3.87, "PBEsol": -3.63}, "initial-state_part_in_r²SCAN_eV": -4.03, "final-state_part_in_r²SCAN_eV": 0.33}], "in_r²SCAN": {"bader_charge_without_and_with_the_hole_e": [-0.85, 0.01], "species'_gain_of_bader_electrons_with_the_hole": 0.15, "correction_for_the_hole's_images_already_included_eV": 2.43}}, {"line": "F 1s", "atom": "F5", "which_is": "F in F4Mo, bonded to Mo", "atoms_like_it_with_itself": 3, "bond_lengths_ang": {"Mo": [1.83]}, "height_over_the_clean_face's_outermost_heavy_atom_ang": 2.2, "doubt": "Its energy was slow to settle, probably as electrons drifted into a level that the hole pulls down. So every functional's value may include some or all of that transfer, and a measured line may be split, or lie higher. ", "binding_energy_eV": {"r²SCAN": 690.06, "HSE06": 690.16, "PBEsol": 690.06}, "shifts": [{"from": "free MoF6's F bonded to Mo", "eV": {"r²SCAN": -3.08, "HSE06": -3.05, "PBEsol": -3.04}, "initial-state_part_in_r²SCAN_eV": -1.35, "final-state_part_in_r²SCAN_eV": -1.73}], "in_r²SCAN": {"bader_charge_without_and_with_the_hole_e": [-0.51, 0.05], "species'_gain_of_bader_electrons_with_the_hole": 0.46, "range_of_the_like_atoms'_initial-state_shifts_from_this_one_eV": [-0.13, 0.12], "correction_for_the_hole's_images_already_included_eV": 2.29}}, {"line": "O 1s", "atom": "O6", "which_is": "surface O bonded to 2 Al, and to Mo of the species", "atoms_like_it_with_itself": 1, "bond_lengths_ang": {"Al": [2.03, 2.18], "species Mo": [1.83]}, "height_over_the_clean_face's_outermost_heavy_atom_ang": 0.4, "rerun": "So r²SCAN and HSE06 were run again from r²SCAN's own ground state, which stops sooner, with less of that transfer, and those are the values here. Where a transfer is real, the first value may be the better one. PBEsol's correction for the images takes the new dipole too. At first r²SCAN gave 536.92 eV.", "doubt": "Its energy was slow to settle, probably as electrons drifted into a level that the hole pulls down. So every functional's value may include some or all of that transfer, and a measured line may be split, or lie higher. ", "binding_energy_eV": {"r²SCAN": 537.05, "HSE06": 537.14, "PBEsol": 537.04}, "shifts": [{"from": "the substrate's own line", "eV": {"r²SCAN": 1.71, "HSE06": 1.9, "PBEsol": 1.58}, "initial-state_part_in_r²SCAN_eV": 2.7, "final-state_part_in_r²SCAN_eV": -0.99}], "in_r²SCAN": {"bader_charge_without_and_with_the_hole_e": [-1.21, -0.79], "correction_for_the_hole's_images_already_included_eV": 2.23}}, {"line": "Al 2p3/2", "atom": "Al7", "which_is": "surface Al bonded to 3 O, and to F of the species", "atoms_like_it_with_itself": 1, "bond_lengths_ang": {"O": [1.71, 1.74, 1.94], "species F": [1.66]}, "height_over_the_clean_face's_outermost_heavy_atom_ang": 0.5, "binding_energy_eV": {"r²SCAN": 78.45, "HSE06": 78.41, "PBEsol": 78.31}, "shifts": [{"from": "the substrate's own line", "eV": {"r²SCAN": -0.25, "HSE06": -0.17, "PBEsol": -0.16}, "initial-state_part_in_r²SCAN_eV": -0.79, "final-state_part_in_r²SCAN_eV": 0.54}], "in_r²SCAN": {"bader_charge_without_and_with_the_hole_e": [2.49, 3.0], "correction_for_the_hole's_images_already_included_eV": 2.23}}, {"line": "Al 2p3/2", "atom": "Al8", "which_is": "surface Al bonded to 3 O, and to F of the species", "atoms_like_it_with_itself": 2, "bond_lengths_ang": {"O": [1.7, 1.72, 2.03], "species F": [1.64]}, "height_over_the_clean_face's_outermost_heavy_atom_ang": 0.7, "binding_energy_eV": {"r²SCAN": 78.88, "HSE06": 78.85, "PBEsol": 78.72}, "shifts": [{"from": "the substrate's own line", "eV": {"r²SCAN": 0.18, "HSE06": 0.28, "PBEsol": 0.25}, "initial-state_part_in_r²SCAN_eV": -0.4, "final-state_part_in_r²SCAN_eV": 0.58}], "in_r²SCAN": {"bader_charge_without_and_with_the_hole_e": [2.49, 2.98], "range_of_the_like_atoms'_initial-state_shifts_from_this_one_eV": [0.0, 0.36], "correction_for_the_hole's_images_already_included_eV": 2.26}}, {"line": "O 1s", "atom": "O9", "which_is": "surface O bonded to 3 Al, and to Mo of the species", "atoms_like_it_with_itself": 2, "bond_lengths_ang": {"Al": [1.94, 1.94, 2.09], "species Mo": [2.08]}, "height_over_the_clean_face's_outermost_heavy_atom_ang": 0.0, "binding_energy_eV": {"r²SCAN": 536.33, "HSE06": 536.36, "PBEsol": 536.4}, "shifts": [{"from": "the substrate's own line", "eV": {"r²SCAN": 0.99, "HSE06": 1.13, "PBEsol": 0.94}, "initial-state_part_in_r²SCAN_eV": 1.43, "final-state_part_in_r²SCAN_eV": -0.44}], "in_r²SCAN": {"bader_charge_without_and_with_the_hole_e": [-1.46, -0.9], "range_of_the_like_atoms'_initial-state_shifts_from_this_one_eV": [0.0, 0.15], "correction_for_the_hole's_images_already_included_eV": 2.21}}, {"line": "Al 2p3/2", "atom": "Al10", "which_is": "surface Al bonded to 5 O", "atoms_like_it_with_itself": 1, "bond_lengths_ang": {"O": [1.75, 1.79, 1.8, 1.94, 2.09]}, "height_over_the_clean_face's_outermost_heavy_atom_ang": -1.6, "binding_energy_eV": {"r²SCAN": 79.47, "HSE06": 79.42, "PBEsol": 79.22}, "shifts": [{"from": "the substrate's own line", "eV": {"r²SCAN": 0.78, "HSE06": 0.84, "PBEsol": 0.75}, "initial-state_part_in_r²SCAN_eV": 0.7, "final-state_part_in_r²SCAN_eV": 0.08}], "in_r²SCAN": {"bader_charge_without_and_with_the_hole_e": [2.5, 2.94], "correction_for_the_hole's_images_already_included_eV": 2.1}}], "agreement_of_the_functionals": {"shifts_whose_sign_they_agree_on": 10, "shifts_whose_sign_they_disagree_on": 0, "their_mean_span": "0.15 eV, or 7% of the shifts' mean size"}, "clean_face's_top_atoms'_binding_energies_in_r²SCAN_eV": ["Al bonded to 3 O, 0.0 Å deep: 79.04", "O bonded to 3 Al, 0.1 Å deep: 535.48", "Al bonded to 6 O, 1.0 Å deep: 78.19", "Al bonded to 6 O, 1.3 Å deep: 78.65"], "structure": {"about": "In Å, with z along the outward normal. The atoms with lines are numbered, and the rest of the species and the slab's nearest atoms follow.", "cell_ang": [[12.576, 0.0, 0.0], [-6.288, 10.891, 0.0], [0.0, 0.0, 20.0]], "atoms": ["Mo1 0.00 0.00 0.00", "F2 2.07 0.54 0.44", "F3 -1.14 -3.08 0.72", "F4 -2.26 2.29 0.86", "F5 -1.64 -0.40 0.71", "O6 -0.30 1.44 -1.09", "Al7 -0.92 -2.89 -0.91", "Al8 -2.16 2.20 -0.78", "O9 -1.01 -1.05 -1.49", "Al10 0.04 -0.18 -3.07", "F 0.05 0.98 1.53", "F 0.79 -1.54 0.61", "O -2.08 3.66 -1.64", "O -2.18 -3.73 -1.70", "O -3.01 0.96 -1.62", "Al 2.76 0.52 -1.14", "O 0.62 -3.24 -1.65", "O 0.42 -1.72 -3.81", "O -1.53 0.37 -3.71", "O 1.15 1.07 -3.74", "Al -2.64 -0.58 -2.42", "O 1.30 -0.47 -1.63", "Al 0.92 2.57 -2.51", "O 2.40 2.09 -1.68", "Al 1.78 -2.19 -2.47", "O -4.68 2.96 -1.58", "O 0.51 4.04 -1.58", "O -2.37 -2.01 -3.72", "O -3.77 -1.69 -1.58", "Al -3.59 4.09 -2.49", "O -0.28 -5.69 -1.61", "Al -1.80 -5.26 -2.49", "O -0.49 2.96 -3.69", "O 2.87 -1.17 -3.70", "O 4.26 -0.13 -1.60", "Al -4.45 1.48 -2.75"]}, "run_times": ["the ground state of a slab in VASP, in PBEsol and then r²SCAN and then HSE06, with its answer to a field (147 atoms): 2,319 s on 16 vCPUs (AMD EPYC).", "a core hole of a slab in VASP, in PBEsol and then r²SCAN and then HSE06, 10 runs (147 atoms): 786 to 2,524 s each on 16 vCPUs (AMD EPYC, Intel Xeon).", "a core hole of a slab in VASP, in r²SCAN and then HSE06, 2 runs (147 atoms): 1,365 to 1,765 s each on 16 vCPUs (AMD EPYC)."]}